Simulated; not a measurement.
{"material": "amorphous SiO₂/largely crystalline HfO₂ with an oxide layer of 75% Ba and 25% Pb", "family": "dipole layers between amorphous silica and largely crystalline hafnia", "design": {"dopant": "Pb", "codopant": "Ba", "share": 75}, "added_cations_1e14_per_cm2": {"Ba": 5.44, "Pb": 1.81}, "method": "Learned potentials made this structure. NEP89 quenched the two films, and PET-MAD relaxed them, and then, with every mass set to 25 u, melted the middle of the stack at 5000 K, held it at 3200 K for 4.5 ps, cooled it to 1400 K in 9 ps and then to 100 K, and relaxed it. r²SCAN at 500 eV (PAW, Γ point, dipole correction) then relaxed it for up to 12 steps, towards 0.12 eV/Å. Atoms tagged 0 stayed where the potentials put them, and those tagged 2 moved as one body. The undoped stacks' and crystalline oxides' values were calculated beforehand in the DFT code, with the same PAW files. A threshold shift is the vacuum step of a blank, which is the same stack with a layer of HfO₂, less this stack's.", "check_against_measurements": "This method missed its check: for six elements, differences between mean shifts were 0.32 V off, where 0.25 was allowed and predicting no change gives 0.44. That supports a large change's direction, and not its size. The other quantities are unchecked. No measured shift was compared for Ba. No measured shift was compared for Pb.", "limits": "There is no silicon channel, gate metal or fixed charge, and the layer was put at the interface by hand. The potentials have no explicit long-range electrostatics. PET-MAD's energies favour large dipoles more than r²SCAN's do, so it probably exaggerates differences between layers. The slab's free faces can set its gap. The melt's height is fixed by an assumed volume for each oxide, which the added thickness mostly repeats.", "note": "This is one small glass. Its step scatters from glass to glass by 0.6 to 1.2 V, depending on the layer, so only the mean of many is a prediction. A state's shares are as the DFT code divides it among the atoms, and another division would give other shares.", "zero_of_the_shifts": "The blank only adds HfO₂ to HfO₂, which should shift nothing, yet its vacuum step lies 0.26 ± 0.05 V from that of the stack with no layer, for an unknown cause. So the zero of these shifts is unsure by about that much, and those from the blank were mostly more negative than the measured ones.", "threshold_shift_of_all_cells_V": {"mean": -1.368, "standard_error": 0.085, "cells": 128, "mean_from_the_stack_with_no_layer": -1.103}, "r2SCAN": {"vacuum_step_hafnia_less_silica_eV": -1.583, "slab_gap_eV": 3.543, "highest_filled_state_shares": {"O": 0.86, "Si": 0.02, "Hf": 0.01, "Ba": 0.02, "Pb": 0.08}, "lowest_empty_state_shares": {"O": 0.39, "Si": 0.0, "Hf": 0.6, "Ba": 0.0, "Pb": 0.0}, "threshold_shift_V": 0.354, "largest_force_left_eV_per_angstrom": 0.083, "dopants": {"Ba": {"effective_coordination_number": 5.02, "oxygen_bond_angstrom": 2.708, "share_of_its_oxygens_on_Si": 0.5, "share_of_its_oxygens_on_Hf": 0.57}, "Pb": {"effective_coordination_number": 2.78, "oxygen_bond_angstrom": 2.27, "share_of_its_oxygens_on_Si": 0.4, "share_of_its_oxygens_on_Hf": 0.4}}, "Si_O_Si_bridges": 42, "oxygens_on_one_Si": 12, "O_O_bonds": 0}, "structure_from_the_learned_potentials": {"cell_angstrom": [10.5, 10.5, 30.0], "elements": "O Si O O Si Si O O O O O Si O Si O Si O O Si O O O O Si Si O Si O Si O Si O O O Si Si O O Si O O O Si O Si O Si Si Si O O O Si Si O O O Si O O O O O O O Si O O O O O O O O O Hf Hf O O O O O O O O Hf O O O O O O O Hf O O O O O O Hf Hf O O O O Hf O Hf Hf O O O Hf Hf O O O O Hf O O O Hf O Hf O O O Hf Hf Hf O Hf O Hf O Hf Hf Hf Hf O O Hf Ba O Ba Ba Pb O O O O Ba Ba Pb O O O Ba", "tags": "1000001100100110001011011011110010101011100100010011000011100010000010102122111222221221122212122111122111111221111212211121222222222211112211111111111111111111", "positions_angstrom": [[8.379, 9.636, 9.786], [5.124, 1.172, 6.362], [5.323, 3.706, 8.7], [8.865, 1.651, 6.065], [7.66, 2.62, 6.584], [10.136, 1.412, 7.035], [5.942, 9.62, 11.481], [3.504, 1.226, 10.213], [8.237, 4.099, 6.332], [4.528, 6.225, 8.706], [5.376, 7.126, 12.198], [8.641, 9.618, 8.192], [7.549, 8.554, 5.341], [4.298, 2.513, 13.304], [3.105, 2.772, 12.214], [0.167, 6.698, 8.726], [8.772, 8.165, 7.49], [3.753, 8.69, 9.167], [2.988, 10.21, 9.621], [9.89, 0.076, 7.914], [1.278, 2.74, 10.223], [5.315, 1.28, 12.814], [0.75, 8.021, 7.93], [8.018, 5.044, 15.987], [2.262, 2.334, 15.703], [2.434, 0.303, 8.226], [6.379, 8.025, 11.366], [7.984, 3.83, 14.981], [2.811, 2.678, 10.621], [3.34, 4.154, 10.061], [5.025, 7.752, 8.751], [9.002, 6.321, 5.522], [6.197, 1.713, 10.401], [10.246, 2.674, 8.064], [9.019, 0.02, 11.002], [6.013, 2.256, 8.897], [2.526, 3.899, 15.956], [3.163, 4.462, 7.303], [10.195, 2.7, 9.786], [10.29, 6.879, 12.772], [2.147, 9.6, 10.828], [3.552, 1.296, 5.982], [1.809, 5.321, 7.001], [3.521, 1.851, 14.621], [9.44, 5.14, 6.55], [1.423, 5.681, 8.554], [2.34, 0.419, 6.616], [9.596, 7.732, 11.64], [8.935, 7.883, 5.882], [7.305, 10.165, 7.468], [9.879, 9.377, 11.82], [7.895, 0.65, 12.019], [4.047, 4.688, 8.695], [1.264, 8.144, 6.381], [5.156, 1.198, 8.0], [0.493, 4.634, 6.28], [6.26, 7.776, 9.759], [6.285, 0.685, 11.675], [9.272, 3.748, 10.511], [9.471, 5.82, 8.028], [0.996, 1.225, 6.21], [10.416, 8.448, 5.477], [7.951, 7.596, 11.695], [2.024, 6.709, 6.134], [6.22, 2.295, 5.872], [6.49, 9.203, 6.419], [7.465, 2.416, 8.188], [5.609, 8.139, 7.275], [10.249, 7.204, 10.201], [2.268, 9.375, 6.094], [9.9, 1.176, 10.389], [5.518, 10.246, 5.685], [4.443, 5.028, 24.609], [3.205, 4.816, 20.064], [6.927, 10.277, 22.842], [8.402, 3.278, 24.229], [9.613, 6.972, 20.507], [5.521, 3.214, 18.933], [10.456, 5.088, 20.87], [1.677, 3.274, 22.843], [4.445, 8.526, 24.606], [6.924, 3.278, 22.846], [9.649, 3.286, 22.641], [4.445, 1.527, 24.606], [5.344, 6.771, 18.919], [5.812, 5.028, 23.136], [4.402, 10.279, 22.649], [7.428, 1.801, 17.401], [8.065, 3.71, 19.587], [1.677, 6.774, 22.845], [2.003, 1.522, 24.656], [9.697, 1.53, 24.595], [7.096, 8.322, 17.386], [0.564, 5.025, 23.128], [10.334, 7.381, 18.594], [7.257, 8.529, 24.657], [2.002, 5.022, 24.658], [5.619, 1.547, 21.032], [2.486, 7.36, 19.904], [5.674, 5.025, 20.985], [1.676, 1.306, 19.004], [0.567, 8.523, 23.126], [4.398, 6.78, 22.651], [8.48, 1.501, 20.686], [0.33, 8.575, 20.975], [0.471, 1.404, 20.977], [7.033, 1.518, 19.242], [2.437, 7.747, 17.051], [6.836, 8.602, 19.373], [0.567, 1.524, 23.125], [7.258, 1.526, 24.656], [5.289, 8.539, 20.924], [8.266, 8.557, 20.853], [9.553, 10.241, 20.476], [4.356, 3.312, 20.556], [2.003, 8.526, 24.657], [2.844, 9.992, 19.285], [6.926, 6.777, 22.847], [1.68, 10.275, 22.84], [8.838, 7.425, 17.002], [5.666, 10.369, 19.066], [9.936, 8.649, 15.978], [9.696, 5.03, 24.602], [9.763, 3.143, 20.476], [9.697, 8.526, 24.597], [8.403, 6.776, 24.23], [4.397, 3.283, 22.651], [9.65, 6.778, 22.641], [7.255, 5.027, 24.659], [3.148, 3.273, 24.235], [8.403, 10.276, 24.227], [5.814, 1.527, 23.135], [9.653, 10.278, 22.641], [3.149, 10.274, 24.232], [0.327, 10.308, 18.729], [6.687, 5.026, 19.075], [3.142, 1.746, 20.342], [4.132, 6.595, 20.508], [3.149, 6.773, 24.235], [5.815, 8.528, 23.134], [4.33, 10.441, 20.521], [7.956, 6.605, 19.323], [0.383, 2.864, 18.829], [1.593, 8.516, 18.608], [9.438, 0.766, 16.345], [7.817, 6.557, 15.369], [1.404, 5.061, 17.877], [5.035, 7.24, 16.251], [1.555, 0.037, 12.911], [2.525, 1.629, 17.218], [2.172, 8.593, 13.676], [6.686, 5.002, 17.048], [0.909, 1.719, 15.122], [2.854, 7.138, 11.642], [5.516, 2.821, 16.186], [0.926, 7.261, 14.857], [8.151, 10.186, 18.994], [9.325, 5.376, 16.934], [5.209, 3.757, 13.65], [7.693, 4.642, 12.506]]}, "structure_after_r2SCAN": {"cell_angstrom": [10.5, 10.5, 30.0], "elements": "O Si O O Si Si O O O O O Si O Si O Si O O Si O O O O Si Si O Si O Si O Si O O O Si Si O O Si O O O Si O Si O Si Si Si O O O Si Si O O O Si O O O O O O O Si O O O O O O O O O Hf Hf O O O O O O O O Hf O O O O O O O Hf O O O O O O Hf Hf O O O O Hf O Hf Hf O O O Hf Hf O O O O Hf O O O Hf O Hf O O O Hf Hf Hf O Hf O Hf O Hf Hf Hf Hf O O Hf Ba O Ba Ba Pb O O O O Ba Ba Pb O O O Ba", "tags": "1000001100100110001011011011110010101011100100010011000011100010000010102122111222221221122212122111122111111221111212211121222222222211112211111111111111111111", "positions_angstrom": [[8.39, 9.645, 9.785], [5.124, 1.172, 6.362], [5.323, 3.706, 8.7], [8.865, 1.651, 6.065], [7.66, 2.62, 6.584], [10.136, 1.412, 7.035], [6.006, 9.56, 11.45], [3.539, 1.222, 10.181], [8.237, 4.099, 6.332], [4.528, 6.225, 8.706], [5.502, 7.049, 12.206], [8.641, 9.618, 8.192], [7.549, 8.554, 5.341], [4.405, 2.476, 13.179], [3.122, 2.707, 12.189], [0.167, 6.698, 8.726], [8.772, 8.165, 7.49], [3.753, 8.69, 9.167], [2.999, 10.218, 9.612], [9.89, 0.076, 7.914], [1.304, 2.731, 10.191], [5.31, 1.151, 12.752], [0.75, 8.021, 7.93], [8.274, 5.212, 15.704], [2.571, 2.528, 15.637], [2.434, 0.303, 8.226], [6.461, 7.976, 11.354], [8.142, 4.007, 14.698], [2.828, 2.662, 10.598], [3.352, 4.152, 10.063], [5.025, 7.752, 8.751], [9.002, 6.321, 5.522], [6.223, 1.684, 10.382], [10.246, 2.674, 8.064], [9.053, 0.035, 10.983], [6.013, 2.256, 8.897], [2.995, 4.068, 15.868], [3.163, 4.462, 7.303], [10.221, 2.716, 9.762], [10.538, 7.002, 12.724], [2.148, 9.623, 10.816], [3.552, 1.296, 5.982], [1.809, 5.321, 7.001], [3.741, 1.906, 14.572], [9.44, 5.14, 6.55], [1.423, 5.681, 8.554], [2.34, 0.419, 6.616], [9.694, 7.774, 11.643], [8.935, 7.883, 5.882], [7.305, 10.165, 7.468], [9.934, 9.423, 11.803], [7.92, 0.637, 12.004], [4.047, 4.688, 8.695], [1.264, 8.144, 6.381], [5.156, 1.198, 8.0], [0.493, 4.634, 6.28], [6.276, 7.736, 9.747], [6.325, 0.628, 11.632], [9.32, 3.804, 10.44], [9.471, 5.82, 8.028], [0.996, 1.225, 6.21], [10.416, 8.448, 5.477], [8.05, 7.598, 11.684], [2.024, 6.709, 6.134], [6.22, 2.295, 5.872], [6.49, 9.203, 6.419], [7.465, 2.416, 8.188], [5.609, 8.139, 7.275], [10.267, 7.23, 10.183], [2.268, 9.375, 6.094], [9.899, 1.21, 10.371], [5.518, 10.246, 5.685], [4.809, 5.177, 24.353], [3.582, 4.956, 19.817], [7.294, 10.426, 22.585], [8.768, 3.426, 23.972], [9.963, 7.117, 20.242], [5.878, 3.357, 18.672], [10.809, 5.241, 20.61], [2.044, 3.423, 22.586], [4.811, 8.675, 24.35], [7.291, 3.427, 22.59], [10.016, 3.434, 22.385], [4.812, 1.676, 24.35], [5.695, 6.928, 18.658], [6.179, 5.177, 22.88], [4.769, 10.428, 22.393], [7.769, 1.949, 17.143], [8.422, 3.876, 19.318], [2.044, 6.923, 22.589], [2.369, 1.671, 24.4], [10.064, 1.678, 24.338], [7.456, 8.494, 17.131], [0.93, 5.173, 22.872], [10.682, 7.512, 18.336], [7.623, 8.677, 24.401], [2.368, 5.17, 24.402], [6.001, 1.696, 20.779], [2.838, 7.46, 19.645], [6.044, 5.174, 20.724], [2.014, 1.445, 18.852], [0.933, 8.672, 22.869], [4.765, 6.928, 22.394], [8.84, 1.658, 20.42], [0.691, 8.715, 20.706], [0.825, 1.548, 20.74], [7.382, 1.675, 18.983], [2.778, 7.942, 16.827], [7.186, 8.746, 19.116], [0.934, 1.672, 22.869], [7.624, 1.675, 24.4], [5.657, 8.686, 20.672], [8.621, 8.698, 20.596], [9.896, 10.387, 20.227], [4.73, 3.456, 20.303], [2.369, 8.674, 24.4], [3.167, 10.129, 19.12], [7.293, 6.926, 22.59], [2.046, 10.423, 22.584], [9.163, 7.544, 16.748], [6.005, 10.518, 18.802], [10.293, 8.736, 15.728], [10.062, 5.178, 24.346], [10.099, 3.306, 20.222], [10.064, 8.674, 24.341], [8.77, 6.924, 23.973], [4.764, 3.431, 22.395], [10.016, 6.927, 22.384], [7.622, 5.176, 24.403], [3.514, 3.422, 23.979], [8.77, 10.424, 23.97], [6.181, 1.675, 22.878], [10.02, 10.426, 22.384], [3.516, 10.422, 23.976], [0.667, 10.447, 18.499], [7.029, 5.178, 18.801], [3.516, 1.891, 20.142], [4.502, 6.744, 20.251], [3.516, 6.922, 23.979], [6.182, 8.676, 22.878], [4.699, 10.593, 20.274], [8.311, 6.753, 19.05], [0.733, 3.012, 18.611], [1.937, 8.665, 18.398], [9.773, 0.862, 16.167], [8.072, 6.736, 15.12], [1.757, 5.212, 17.727], [5.39, 7.439, 15.932], [1.682, -0.003, 12.89], [2.874, 1.777, 17.101], [2.496, 8.618, 13.565], [6.963, 5.175, 16.786], [1.146, 2.071, 15.106], [2.89, 7.113, 11.541], [5.842, 2.971, 15.932], [1.289, 7.285, 14.775], [8.493, 10.34, 18.754], [9.604, 5.494, 16.632], [5.385, 3.701, 13.332], [7.667, 4.678, 12.264]]}, "run_times": ["melt and quench of 2 cells with the learned potential PET-MAD, 64 runs (160 atoms): 2,989 to 5,808 s each on 4 vCPUs (AMD EPYC, Intel Xeon).", "r²SCAN relaxation, 128 runs (160 atoms): 133 to 1,210 s each on 16 vCPUs (AMD EPYC, Intel Xeon).", "HSE06 single point, 4 runs (160 atoms): 426 to 1,100 s each on 16 vCPUs (AMD EPYC, Intel Xeon)."]}